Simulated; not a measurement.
{"formula": "LiMn2(PO4)2·2H2O", "space_group": "P1", "property": "magnetic ground state among collinear orders", "method": {"name": "r²SCAN+U (U = 1.7 eV on Mn)", "program": "dft", "known_error": "On oxides and halides with a U in our tests, it told rightly whether a magnet has a net moment or is an antiferromagnet in 158 of 184, missed measured ordered moments by 0.3 μB on average, and gave an order to 10 of 11 that really have none. Its competing phases and elements may have used any of our builds. Put on one zero, their energies agreed within 0.13 meV per atom in nine of ten, but about one magnetic run in fifty ended in another state."}, "notes": ["The moments are spins alone, and a site's is that within a sphere whose radius is about 0.4 of its atom's shortest bond.", "A label such as Mn1 counts that element's sites, in the structure's order.", "In our tests on oxides of divalent Mn or Ni, the gap in r²SCAN with a U was mostly too narrow, by up to 1.8 eV."], "caution": "Some of these results are doubtful; see the notes after them.", "structure": {"cell": {"a": 5.01, "b": 5.445, "c": 7.58, "alpha": 104.21, "beta": 104.46, "gamma": 98.65}, "sites": [["Li", "1a", 0.0006, 0.0072, 0.0023], ["Mn", "1a", 0.4184, 0.6218, 0.0834], ["Mn", "1a", 0.8947, 0.1088, 0.5772], ["H", "1a", 0.0165, 0.6363, 0.7595], ["H", "1a", 0.7956, 0.5593, 0.3802], ["H", "1a", 0.8312, 0.471, 0.8581], ["H", "1a", 0.9795, 0.7462, 0.2975], ["P", "1a", 0.3236, 0.1899, 0.3357], ["P", "1a", 0.4806, 0.0534, 0.8261], ["O", "1a", 0.012, 0.4992, 0.8216], ["O", "1a", 0.1486, 0.9767, 0.7633], ["O", "1a", 0.1977, 0.2545, 0.5023], ["O", "1a", 0.215, 0.8986, 0.221], ["O", "1a", 0.2316, 0.3402, 0.1942], ["O", "1a", 0.5815, 0.3475, 0.9157], ["O", "1a", 0.5887, 0.9652, 0.6518], ["O", "1a", 0.5951, 0.9089, 0.9674], ["O", "1a", 0.6515, 0.2626, 0.4168], ["O", "1a", 0.81, 0.7207, 0.3429]], "relaxed_in": "r²SCAN+U (U = 1.7 eV on Mn)", "starting_structure": "a calculated one from the Materials Project"}, "values": {"magnetic_order": "antiferromagnetic", "kind_of_order_is_decided_in_this_method": true, "net_moment_μB_per_formula_unit": 0.0, "site_moments_μB": {"Mn1": [4.24, -4.24], "Mn2": [3.33, -3.33]}, "list_of_orders": [{"order": "the ground state's order (spins opposed in all of the Mn1–Mn2 pairs at 3.94 Å, all at 4.11 Å, none of the Mn1–Mn1 pairs at 5.01 Å and all at 5.45 Å)", "energy_meV_per_magnetic_atom": -7.0}, {"order": "spins opposed in all of the Mn1–Mn2 pairs at 3.94 Å, all at 4.11 Å, all of the Mn1–Mn1 pairs at 5.01 Å and all at 5.45 Å", "energy_meV_per_magnetic_atom": -6.1}, {"order": "spins opposed in all of the Mn1–Mn2 pairs at 3.94 Å, all at 4.11 Å, none of the Mn1–Mn1 pairs at 5.01 Å and none at 5.45 Å", "energy_meV_per_magnetic_atom": -5.5}, {"order": "parallel spins", "energy_meV_per_magnetic_atom": 0}]}, "ground_state": {"method": "r²SCAN+U", "program": "dft", "energy_above_hull_meV_per_atom": 19}, "notes_on_the_results": {"notes": ["By their coarse meshes of k-points, the list's energies can be several meV off.", "Spins are opposed in all of the Mn1–Mn2 pairs at 3.94 Å and in all at 4.11 Å. The spins form alternating (011) layers, 3.7 Å apart.", "This is the lowest state found from 16 collinear starts. The list's distances and energies, per Mn, are from rougher runs with fewer k-points, on the structure relaxed from parallel spins. With the full k-points, and relaxed only where that promised a gain, this state lies 7.0 meV per Mn below parallel spins. Relaxing this order promised next to no gain, so its structure is the one to which the parallel start relaxed. The list leaves out further states, from −4.0 up.", "The electrons with a U may settle in several states, and this is the lowest that a search found in this cell."]}}